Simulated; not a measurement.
{"material": "amorphous C₆₆H₃₄ at 2.279 g/cm³", "family": "covalent amorphous films", "design": {"base": "C", "second": "H", "second_percent": 34, "third": null, "third_percent": 0, "fourth": null, "fourth_percent": 0, "packing": 85}, "nominal_atomic_percent": {"C": 66.0, "H": 34.0}, "method": "One cell of this glass, which learned potentials quenched from the melt and DFT then relaxed. One cell's values scatter about the glass's. Springs hindered gas molecules from forming while it was hot, and where there is Si they also hinder any O from bonding to C or H. The density is an input. So fast a quench leaves far more dangling bonds than a real film has, and the composition may really crystallise or unmix. VASP then calculated the cells in r²SCAN+rVV10 at one k-point, without spin. A cell counts as relaxed if no force is over 0.15 eV/Å. A learned potential proposes how the ions follow a strain or a field, and directions in which it slides are pinned. That can leave one cell's modulus a fifth too high. The moduli are Voigt's averages, an upper bound. Neighbours are counted within 0.4 Å of the sum of their covalent radii but not across four-membered rings, and their means are over the atoms other than hydrogen. The mean bond length averages each kind of bond's median, and leaves out bonds to hydrogen. The formation energy is from the elements' crystals and molecules, whose runs had their own cutoff and k-meshes, with no correction. The electrons' responses are plain r²SCAN's. The spectrum is of independent electrons on a finer mesh, with the empty bands raised by HSE06's shift. The index is at 633 nm, from ε∞ in a finite field, with that spectrum's dispersion. A defect's absorption can pull a cell's index below √ε∞.", "check_against_measurements": {"summary": "Against measurements on deposited films, at their measured densities, this method's mean error, and its root-mean-square error in a change, were: Young's modulus 15% high and 31% (9 cases, and 4 with no value); index 31% high and 76% (10 cases, and 7 with no value); dielectric constant κ 4% low and 23% (13 cases, and 1 with no value). Over amorphous materials of all sorts, they were 1% high and 2% for 50 bond lengths, and 1% high and 13% for 53 coordination numbers. The index did no better than predicting no change. No formation energy or thermal conductivity was compared.", "properties": {"Young's modulus": {"bar": "missed, with an error in a change of 31%, against a bar of 22% and 143% for predicting no change", "least_change_taken_as_resolved": "37%"}, "dielectric constant κ": {"bar": "missed, with an error in a change of 23%, against a bar of 15% and 40% for predicting no change", "least_change_taken_as_resolved": "27%"}, "mean bond length": {"bar": "missed, with an error in a change of 2.7% among films, against a bar of 2% and 22% for predicting no change", "least_change_taken_as_resolved": "4%"}, "mean coordination number": {"bar": "missed, with an error in a change of 13% (15% among films), against a bar of 10% and 69% for predicting no change", "least_change_taken_as_resolved": "17%"}}, "failed": {"refractive index": "an error in a change of 76%, against a bar of 3.5% and 18% for predicting no change"}}, "atoms_in_the_cell": {"C": 85, "H": 44}, "density_g_per_cm3": 2.279, "youngs_modulus_gpa": 280.424, "mean_coordination": 3.435, "mean_bond_length_angstrom": 1.479, "formation_energy_ev_per_atom": 0.256, "pressure_gpa": 14.16, "bulk_modulus_gpa": 201.887, "shear_modulus_gpa": 110.534, "hse06_gap_between_levels_at_gamma_ev": 0.376, "failures": ["It gave no response to a field. Its gap in r²SCAN is under 0.25 eV, which is too narrow for a finite field."], "structure_from_the_learned_potential": {"cubic_cell_side_angstrom": 9.19, "positions_angstrom": {"C": [[8.908, 3.794, 3.109], [2.734, 8.208, 2.56], [2.559, 6.521, 4.29], [6.182, 4.282, 4.937], [7.921, 6.179, 3.594], [1.719, 5.977, 6.628], [3.32, 7.491, 4.915], [1.026, 0.297, 7.912], [3.275, 8.714, 3.979], [7.347, 1.868, 8.802], [3.135, 1.343, 6.988], [0.659, 8.533, 0.967], [1.155, 0.365, 0.154], [4.017, 3.374, 1.946], [0.096, 8.601, 5.812], [6.937, 8.269, 6.363], [1.608, 5.847, 5.161], [2.631, 3.219, 3.941], [3.914, 2.125, 7.772], [0.322, 8.562, 7.258], [5.146, 3.908, 2.781], [4.74, 0.223, 1.833], [5.631, 5.484, 7.158], [0.489, 5.295, 4.657], [5.99, 4.185, 6.425], [1.751, 1.547, 0.66], [1.294, 5.105, 8.85], [0.912, 8.807, 4.718], [9.14, 5.308, 3.274], [7.122, 2.472, 1.985], [1.848, 2.739, 8.929], [7.9, 8.821, 5.554], [2.926, 2.724, 2.576], [5.232, 4.117, 9.082], [0.932, 5.199, 7.465], [6.28, 4.803, 0.691], [7.2, 6.904, 2.412], [1.206, 8.455, 2.3], [8.573, 4.647, 5.384], [2.042, 1.827, 2.011], [1.074, 3.861, 0.444], [0.422, 8.583, 3.392], [3.545, 8.031, 0.083], [6.679, 6.231, 7.944], [8.567, 7.913, 0.385], [4.595, 5.107, 8.156], [6.656, 1.605, 5.086], [1.291, 2.647, 7.493], [3.797, 3.503, 4.829], [1.675, 1.294, 7.099], [2.445, 0.922, 5.909], [4.592, 8.382, 8.363], [8.722, 7.628, 8.068], [4.536, 8.276, 6.996], [2.229, 0.129, 4.838], [6.18, 2.707, 3.056], [7.52, 7.189, 7.23], [6.838, 2.981, 4.44], [7.246, 5.409, 4.807], [7.708, 0.783, 4.818], [4.151, 3.421, 0.593], [2.084, 6.079, 0.311], [2.582, 6.734, 2.803], [5.591, 0.936, 5.691], [4.84, 4.377, 4.196], [8.305, 3.164, 1.903], [3.489, 7.586, 6.358], [3.312, 2.787, 8.838], [5.542, 0.788, 0.725], [5.986, 4.973, 2.15], [2.644, 7.072, 8.677], [8.933, 3.278, 0.651], [5.806, 8.818, 9.013], [8.344, 3.366, 4.476], [5.683, 8.857, 6.268], [2.611, 6.896, 7.234], [8.366, 2.723, 8.692], [6.881, 6.003, 0.061], [5.765, 6.428, 2.428], [6.87, 1.454, 0.946], [7.881, 6.674, 1.001], [3.637, 8.505, 1.396], [8.902, 4.449, 6.915], [9.013, 2.985, 7.378], [2.414, 5.894, 1.758]], "H": [[3.431, 3.954, 5.75], [5.395, 8.888, 2.543], [7.866, 8.722, 0.452], [1.489, 3.987, 1.418], [7.208, 7.974, 2.615], [8.561, 8.65, 3.216], [4.33, 5.948, 8.771], [0.107, 6.71, 8.099], [5.563, 1.829, 3.182], [6.937, 4.782, 2.624], [4.263, 1.015, 2.396], [7.566, 0.672, 1.308], [4.248, 2.567, 5.081], [8.659, 5.917, 1.115], [6.828, 3.676, 6.877], [2.402, 4.879, 2.076], [4.634, 1.38, 5.764], [4.168, 0.121, 3.966], [8.075, 6.618, 6.484], [8.545, 2.32, 6.657], [8.082, 4.871, 7.492], [5.155, 3.525, 6.574], [4.462, 5.39, 4.181], [8.368, 6.989, 4.168], [5.338, 6.673, 3.397], [8.978, 2.583, 4.866], [6.598, 9.006, 8.319], [6.855, 6.208, 5.407], [0.568, 5.751, 2.52], [1.858, 3.336, 6.872], [5.13, 6.873, 1.669], [8.497, 1.126, 4.183], [5.768, 3.379, 8.495], [4.978, 2.127, 7.658], [4.91, 1.483, 0.22], [1.916, 2.579, 4.447], [3.698, 4.721, 7.685], [0.718, 3.39, 3.075], [7.132, 4.155, 0.632], [2.132, 4.17, 3.808], [6.109, 7.997, 0.46], [5.211, 6.157, 6.416], [1.429, 1.319, 2.736], [6.922, 1.457, 7.899]]}}, "structure_relaxed_by_dft": {"cubic_cell_side_angstrom": 9.19, "positions_angstrom": {"C": [[8.919, 3.815, 3.114], [2.729, 8.231, 2.555], [2.561, 6.543, 4.293], [6.177, 4.28, 4.94], [7.902, 6.18, 3.596], [1.742, 5.972, 6.635], [3.322, 7.512, 4.901], [1.023, 0.301, 7.906], [3.276, 8.734, 3.977], [7.379, 1.834, 8.81], [3.143, 1.364, 6.958], [0.662, 8.518, 0.958], [1.16, 0.354, 0.141], [4.003, 3.388, 1.952], [0.107, 8.582, 5.81], [6.934, 8.254, 6.346], [1.613, 5.852, 5.165], [2.622, 3.24, 3.955], [3.924, 2.104, 7.768], [0.313, 8.568, 7.245], [5.141, 3.906, 2.778], [4.758, 0.226, 1.853], [5.626, 5.478, 7.154], [0.484, 5.321, 4.668], [5.986, 4.178, 6.428], [1.724, 1.531, 0.673], [1.322, 5.099, 8.859], [0.929, 8.796, 4.7], [9.132, 5.331, 3.287], [7.136, 2.453, 2.008], [1.853, 2.719, 8.939], [7.908, 8.81, 5.547], [2.912, 2.707, 2.595], [5.219, 4.11, 9.073], [0.957, 5.189, 7.469], [6.28, 4.778, 0.679], [7.192, 6.9, 2.401], [1.209, 8.45, 2.287], [8.564, 4.666, 5.395], [2.017, 1.818, 2.043], [1.101, 3.851, 0.449], [0.432, 8.527, 3.394], [3.54, 8.057, 0.082], [6.676, 6.225, 7.94], [8.567, 7.892, 0.368], [4.584, 5.106, 8.147], [6.663, 1.605, 5.07], [1.284, 2.645, 7.499], [3.781, 3.537, 4.845], [1.673, 1.301, 7.09], [2.427, 0.922, 5.9], [4.585, 8.403, 8.369], [8.726, 7.616, 8.058], [4.528, 8.304, 6.989], [2.218, 0.168, 4.8], [6.178, 2.695, 3.064], [7.518, 7.181, 7.225], [6.842, 2.987, 4.437], [7.231, 5.417, 4.815], [7.724, 0.789, 4.827], [4.149, 3.407, 0.602], [2.089, 6.08, 0.318], [2.585, 6.748, 2.803], [5.593, 0.934, 5.667], [4.84, 4.381, 4.194], [8.322, 3.158, 1.922], [3.487, 7.618, 6.357], [3.321, 2.754, 8.853], [5.564, 0.781, 0.74], [5.985, 4.96, 2.136], [2.623, 7.106, 8.684], [8.96, 3.251, 0.672], [5.81, 8.819, 9.022], [8.352, 3.386, 4.483], [5.683, 8.859, 6.258], [2.611, 6.911, 7.239], [8.378, 2.713, 8.697], [6.892, 5.974, 0.052], [5.76, 6.42, 2.404], [6.899, 1.434, 0.967], [7.887, 6.652, 0.993], [3.646, 8.525, 1.408], [8.911, 4.458, 6.925], [9.006, 2.991, 7.382], [2.414, 5.904, 1.761]], "H": [[3.412, 4.028, 5.749], [5.399, 8.891, 2.576], [7.865, 8.701, 0.454], [1.52, 3.975, 1.42], [7.199, 7.981, 2.584], [8.563, 8.565, 3.231], [4.336, 5.958, 8.753], [0.127, 6.709, 8.047], [5.545, 1.828, 3.203], [6.939, 4.761, 2.602], [4.278, 1.034, 2.398], [7.576, 0.641, 1.353], [4.215, 2.606, 5.147], [8.659, 5.894, 1.134], [6.834, 3.675, 6.875], [2.383, 4.891, 2.09], [4.63, 1.376, 5.717], [4.172, 0.141, 3.957], [8.068, 6.595, 6.485], [8.537, 2.325, 6.658], [8.106, 4.897, 7.509], [5.16, 3.501, 6.584], [4.475, 5.4, 4.171], [8.331, 7.0, 4.174], [5.318, 6.672, 3.37], [8.992, 2.604, 4.872], [6.59, 8.996, 8.313], [6.815, 6.217, 5.404], [0.563, 5.779, 2.538], [1.862, 3.359, 6.909], [5.135, 6.864, 1.633], [8.549, 1.142, 4.243], [5.743, 3.363, 8.479], [4.989, 2.106, 7.632], [4.944, 1.494, 0.241], [1.881, 2.638, 4.479], [3.689, 4.712, 7.673], [0.737, 3.429, 3.079], [7.101, 4.091, 0.621], [2.151, 4.201, 3.774], [6.122, 7.989, 0.454], [5.21, 6.155, 6.408], [1.364, 1.346, 2.764], [6.947, 1.419, 7.909]]}}, "run_times": ["melt and quenches on learned NEPs in LAMMPS, and an anneal on PET-MAD-S 1.6, 6 runs (129 to 130 atoms): 5,615 to 5,937 s each on 4 vCPUs (Intel Xeon).", "r²SCAN+rVV10 relaxation in VASP, 6 runs (129 to 130 atoms): 371 to 886 s each on 16 vCPUs (AMD EPYC, Intel Xeon).", "a step, with no result, 4 runs: 55 to 5,319 s each on 16 vCPUs (AMD EPYC, Intel Xeon).", "r²SCAN+rVV10 elastic constants in VASP, 6 runs (129 to 130 atoms): 649 to 968 s each on 16 vCPUs (AMD EPYC).", "HSE06 levels in VASP, 4 runs (129 to 130 atoms): 73 to 115 s each on 16 vCPUs (AMD EPYC, Intel Xeon).", "r²SCAN optical spectrum in VASP, 4 runs (129 to 130 atoms): 179 to 410 s each on 16 vCPUs (AMD EPYC, Intel Xeon)."]}